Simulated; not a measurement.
{"material": "Ir(111) on Si₃N₄(10−10) (β-silicon nitride structure)", "family": "metal films on covalent crystals", "design": {"metal": "Ir(111)", "substrate": "Si3N4(10-10)"}, "interface": "Ir(111) on Si₃N₄(10−10) (β-silicon nitride structure)", "metal_structure": "fcc", "model": "A clean film on a clean face, at 0 K. It is strained to a common cell with at least six of its atoms to a layer, and never to a smaller one or a multiple of that, even where the two lattices match, so it usually meets the face at many different sites. The work of adhesion is the work to part them, or twice the metal's surface energy if that is less. The contact angle follows from it by the Young–Dupré equation.", "method": "r²SCAN+rVV10 with PAW at 450 eV, in the DFT code. The learned potential PET-MAD searched for the face's reconstruction and the film's placing, and DFT relaxed the lowest that it found, with the ceramic's lower half held and the film's outer layers rigid. There is no dipole correction. Each material's crystal and surface energy, and an insulator's band edges, were calculated once beforehand, and aren't among this design's timed runs.", "check_against_measurements": {"summary": "This method failed its check. The work of adhesion was compared with published wetting, mostly read at second hand. Nearly all is of liquid drops, whose works were divided by 0.78, the median ratio of the liquids' measured tensions to the calculated surface energies. On 27 pairs, changes were 0.65 J/m² off, where 0.45 was allowed and predicting none gives 0.61, and the values were 0.7 J/m² too high on average, perhaps because the measured faces were oxidised. Changes of metal on one crystal were 0.44 off, against 0.70, and changes of crystal 0.92, against 0.36. The angle was not scored, and the height and the barrier are unchecked. Only six of the listed crystals were compared, and no film of Sb, Bi or a compound.", "properties": {}}, "work_of_adhesion_J_per_m2": 2.4, "work_to_part_J_per_m2": 2.4, "work_to_part_before_sides_relax_J_per_m2": 3.97, "work_to_part_by_PET_MAD_J_per_m2": 1.93, "given_back_as_sides_relax_J_per_m2": {"film": 0.49, "ceramic": 1.07}, "contact_angle_degrees": 100, "metal_surface_energy_J_per_m2": 2.91, "ceramic_surface_energy_mean_of_both_faces_J_per_m2": 2.86, "first_layer_above_highest_ceramic_atom_angstrom": 1.95, "first_layer_to_nearest_ceramic_atom": {"Ir–Si": {"least_angstrom": 2.26, "mean_angstrom": 2.89, "film_atoms": 14, "film_atoms_near_the_least": 5, "near_means_within_angstrom": 0.35}, "Ir–N": {"least_angstrom": 2.06, "mean_angstrom": 2.73, "film_atoms": 14, "film_atoms_near_the_least": 4, "near_means_within_angstrom": 0.35}}, "in_the_top_angstrom_of_a_cell_of_the_bare_face": "3 N and 3 Si", "area_angstrom2": 88.2, "film_principal_strains": [0.0188, -0.0284], "angle_as_laid_between_film_shortest_in_plane_bond_and_face_shortest_repeat_degrees": 23.6, "k_mesh": [3, 3, 1], "electron_barrier_with_HSE06_edges_eV": 3.83, "ceramic_HSE06_gap_on_its_mesh_eV": 5.77, "barrier_range_over_the_middle_atoms_eV": 0.98, "barrier_definition": "The bulk's HSE06 conduction edge, lined up on the electrostatic potential at the slab's middle atoms, less the slab's r²SCAN+rVV10 Fermi level. The range is the span of those atoms' line-ups. That span is between single sites of a thin, relaxed slab, and isn't the mean's error. In 173 test designs the innermost atoms alone moved the mean by at most about 0.25 eV.", "bulk_HSE06_and_r2SCAN_edges_seconds_on_16_CPUs": 40, "structure_relaxed_by_PET_MAD": {"cell_angstrom": [[-7.595, 5.808, 0.0], [-7.595, -5.808, 0.0], [0.0, 0.0, 31.262]], "elements": ["Si", "Si", "Si", "Si", "N", "N", "N", "N", "N", "N", "N", "N", "N", "N", "N", "N", "Si", "Si", "Si", "Si", "Si", "Si", "Si", "Si", "N", "N", "N", "N", "N", "N", "N", "N", "Si", "Si", "Si", "Si", "Si", "Si", "Si", "Si", "N", "N", "N", "N", "N", "N", "N", "N", "N", "N", "N", "N", "Si", "Si", "Si", "Si", "Si", "Si", "Si", "Si", "N", "N", "N", "N", "N", "N", "N", "N", "N", "N", "N", "N", "Si", "Si", "Si", "Si", "Si", "Si", "Si", "Si", "N", "N", "N", "N", "N", "N", "N", "N", "Si", "Si", "Si", "Si", "Si", "Si", "Si", "Si", "N", "N", "N", "N", "N", "N", "N", "N", "N", "N", "N", "N", "Si", "Si", "Si", "Si", "Ir", "Ir", "Ir", "Ir", "Ir", "Ir", "Ir", "Ir", "Ir", "Ir", "Ir", "Ir", "Ir", "Ir", "Ir", "Ir", "Ir", "Ir", "Ir", "Ir", "Ir", "Ir", "Ir", "Ir", "Ir", "Ir", "Ir", "Ir", "Ir", "Ir", "Ir", "Ir", "Ir", "Ir", "Ir", "Ir", "Ir", "Ir", "Ir", "Ir", "Ir", "Ir", "Ir", "Ir", "Ir", "Ir", "Ir", "Ir", "Ir", "Ir", "Ir", "Ir", "Ir", "Ir", "Ir", "Ir"], "positions_angstrom": [[-6.897, 3.63, 6.013], [-6.897, 0.726, 6.013], [-6.897, -5.082, 6.013], [-6.897, -2.178, 6.013], [-10.948, -0.727, 5.623], [-3.353, 2.177, 5.623], [-10.948, 2.177, 5.623], [-3.353, -0.727, 5.623], [-13.818, -0.726, 5.5], [-6.223, 2.178, 5.5], [-6.223, -3.63, 5.5], [-6.223, -0.726, 5.5], [-8.542, -2.178, 6.26], [-8.542, -5.082, 6.26], [-8.542, 0.726, 6.26], [-8.542, 3.63, 6.26], [-9.547, -0.726, 6.452], [-9.547, -3.63, 6.452], [-9.547, 2.178, 6.452], [-1.952, -0.726, 6.452], [-12.309, -0.726, 6.474], [-4.714, 2.178, 6.474], [-12.309, 2.178, 6.474], [-4.714, -0.726, 6.474], [-5.263, 3.63, 7.446], [-5.263, 0.726, 7.446], [-12.858, 0.726, 7.446], [-5.263, -2.178, 7.446], [-9.944, -0.726, 8.165], [-9.944, -3.63, 8.165], [-9.944, 2.178, 8.165], [-2.349, -0.726, 8.165], [-10.021, -2.178, 9.063], [-2.426, 0.726, 9.063], [-10.021, 0.726, 9.063], [-10.021, 3.63, 9.063], [-5.419, 3.63, 9.233], [-5.419, 0.726, 9.233], [-13.014, 0.726, 9.233], [-5.419, -2.178, 9.233], [-13.874, -0.726, 9.655], [-6.279, 2.178, 9.655], [-6.279, -3.63, 9.655], [-6.279, -0.726, 9.655], [-8.632, -2.178, 10.09], [-1.037, 0.726, 10.09], [-8.632, 0.726, 10.09], [-8.632, 3.63, 10.09], [-11.47, -2.178, 10.01], [-3.875, 0.726, 10.01], [-11.47, 0.726, 10.01], [-3.875, -2.178, 10.01], [-7.807, -0.726, 10.495], [-7.807, -3.63, 10.495], [-7.807, 2.178, 10.495], [-7.807, 5.082, 10.495], [-11.242, -2.182, 11.737], [-3.641, 0.728, 11.742], [-11.236, 0.726, 11.737], [-3.639, -2.177, 11.738], [-7.59, -0.726, 12.222], [-7.59, -3.611, 12.206], [-7.594, 2.162, 12.203], [-7.585, 5.086, 12.182], [-10.412, -0.732, 12.211], [-10.406, -3.623, 12.206], [-10.408, 2.174, 12.202], [-2.809, -0.724, 12.194], [-5.202, 3.613, 12.487], [-5.189, 0.721, 12.512], [-12.793, 0.742, 12.482], [-5.187, -2.167, 12.504], [-13.627, -0.724, 12.9], [-6.049, 2.162, 12.954], [-6.038, -3.61, 12.947], [-6.035, -0.726, 12.978], [-8.998, -0.737, 13.242], [-8.991, -3.608, 13.226], [-8.995, 2.158, 13.221], [-1.386, -0.724, 13.197], [-9.011, -2.172, 14.218], [-1.413, 0.736, 14.126], [-9.044, 0.707, 14.189], [-8.995, 3.625, 14.125], [-13.893, -0.72, 14.585], [-6.35, 2.143, 14.669], [-6.292, -3.584, 14.668], [-6.25, -0.731, 14.711], [-6.335, 3.646, 15.552], [-6.391, 0.718, 15.687], [-6.327, -5.085, 15.543], [-6.309, -2.171, 15.69], [-9.185, -2.181, 15.971], [-1.632, 0.718, 15.838], [-9.257, 0.723, 15.923], [-9.214, 3.653, 15.839], [-10.089, -0.751, 16.402], [-10.066, -3.652, 16.272], [-10.083, 2.217, 16.21], [-2.542, -0.722, 16.126], [-4.814, 3.618, 16.326], [-4.929, 0.71, 16.647], [-12.425, 0.732, 16.372], [-4.835, -2.195, 16.701], [-7.641, -2.132, 16.755], [-7.688, -5.155, 16.589], [-7.764, 0.754, 16.724], [-7.679, 3.757, 16.631], [-11.731, -0.735, 16.982], [-4.056, 2.205, 16.955], [-11.578, 2.088, 17.014], [-3.968, -0.689, 17.065], [-12.656, -0.962, 19.154], [-15.229, -0.636, 18.201], [-16.901, -2.559, 19.201], [-10.975, 1.164, 19.143], [-16.443, 1.807, 19.205], [-18.105, -0.164, 19.148], [-19.877, -2.252, 18.994], [-13.846, 1.428, 19.196], [-19.159, 2.369, 19.239], [-20.781, 0.288, 19.149], [-14.961, 3.944, 18.834], [-14.329, -2.966, 19.205], [-23.35, 0.681, 18.782], [-17.543, 4.471, 19.16], [-11.202, -0.402, 21.37], [-13.929, -0.004, 21.402], [-15.546, -2.055, 21.392], [-17.141, -4.165, 21.352], [-15.004, 2.491, 21.342], [-16.603, 0.398, 21.406], [-18.255, -1.668, 21.35], [-12.294, 2.086, 21.335], [-17.689, 2.913, 21.375], [-19.33, 0.819, 21.382], [-20.996, -1.241, 21.31], [-20.436, 3.321, 21.397], [-22.072, 1.237, 21.339], [-16.06, 4.984, 21.3], [-9.74, 0.117, 23.548], [-12.452, 0.532, 23.548], [-14.08, -1.543, 23.548], [-15.708, -3.617, 23.548], [-13.538, 3.021, 23.548], [-15.165, 0.946, 23.548], [-16.793, -1.128, 23.548], [-18.42, -3.202, 23.548], [-16.25, 3.436, 23.548], [-17.878, 1.361, 23.548], [-19.505, -0.713, 23.548], [-18.963, 3.85, 23.548], [-20.59, 1.776, 23.548], [-22.218, -0.298, 23.548], [-12.633, -0.99, 25.762], [-15.346, -0.575, 25.762], [-16.973, -2.649, 25.762], [-11.006, 1.085, 25.762], [-16.431, 1.914, 25.762], [-18.058, -0.16, 25.762], [-19.686, -2.234, 25.762], [-13.718, 1.5, 25.762], [-19.144, 2.329, 25.762], [-20.771, 0.255, 25.762], [-14.803, 3.989, 25.762], [-14.261, -3.064, 25.762], [-23.484, 0.67, 25.762], [-17.516, 4.404, 25.762]]}, "structure_relaxed_by_DFT": {"cell_angstrom": [[-7.595, 5.808, 0.0], [-7.595, -5.808, 0.0], [0.0, 0.0, 31.262]], "elements": ["Si", "Si", "Si", "Si", "N", "N", "N", "N", "N", "N", "N", "N", "N", "N", "N", "N", "Si", "Si", "Si", "Si", "Si", "Si", "Si", "Si", "N", "N", "N", "N", "N", "N", "N", "N", "Si", "Si", "Si", "Si", "Si", "Si", "Si", "Si", "N", "N", "N", "N", "N", "N", "N", "N", "N", "N", "N", "N", "Si", "Si", "Si", "Si", "Si", "Si", "Si", "Si", "N", "N", "N", "N", "N", "N", "N", "N", "N", "N", "N", "N", "Si", "Si", "Si", "Si", "Si", "Si", "Si", "Si", "N", "N", "N", "N", "N", "N", "N", "N", "Si", "Si", "Si", "Si", "Si", "Si", "Si", "Si", "N", "N", "N", "N", "N", "N", "N", "N", "N", "N", "N", "N", "Si", "Si", "Si", "Si", "Ir", "Ir", "Ir", "Ir", "Ir", "Ir", "Ir", "Ir", "Ir", "Ir", "Ir", "Ir", "Ir", "Ir", "Ir", "Ir", "Ir", "Ir", "Ir", "Ir", "Ir", "Ir", "Ir", "Ir", "Ir", "Ir", "Ir", "Ir", "Ir", "Ir", "Ir", "Ir", "Ir", "Ir", "Ir", "Ir", "Ir", "Ir", "Ir", "Ir", "Ir", "Ir", "Ir", "Ir", "Ir", "Ir", "Ir", "Ir", "Ir", "Ir", "Ir", "Ir", "Ir", "Ir", "Ir", "Ir"], "positions_angstrom": [[-6.897, 3.63, 6.013], [-6.897, 0.726, 6.013], [-6.897, -5.082, 6.013], [-6.897, -2.178, 6.013], [-10.948, -0.727, 5.623], [-3.353, 2.177, 5.623], [-10.948, 2.177, 5.623], [-3.353, -0.727, 5.623], [-13.818, -0.726, 5.5], [-6.223, 2.178, 5.5], [-6.223, -3.63, 5.5], [-6.223, -0.726, 5.5], [-8.542, -2.178, 6.26], [-8.542, -5.082, 6.26], [-8.542, 0.726, 6.26], [-8.542, 3.63, 6.26], [-9.547, -0.726, 6.452], [-9.547, -3.63, 6.452], [-9.547, 2.178, 6.452], [-1.952, -0.726, 6.452], [-12.309, -0.726, 6.474], [-4.714, 2.178, 6.474], [-12.309, 2.178, 6.474], [-4.714, -0.726, 6.474], [-5.263, 3.63, 7.446], [-5.263, 0.726, 7.446], [-12.858, 0.726, 7.446], [-5.263, -2.178, 7.446], [-9.944, -0.726, 8.165], [-9.944, -3.63, 8.165], [-9.944, 2.178, 8.165], [-2.349, -0.726, 8.165], [-10.021, -2.178, 9.063], [-2.426, 0.726, 9.063], [-10.021, 0.726, 9.063], [-10.021, 3.63, 9.063], [-5.419, 3.63, 9.233], [-5.419, 0.726, 9.233], [-13.014, 0.726, 9.233], [-5.419, -2.178, 9.233], [-13.874, -0.726, 9.655], [-6.279, 2.178, 9.655], [-6.279, -3.63, 9.655], [-6.279, -0.726, 9.655], [-8.632, -2.178, 10.09], [-1.037, 0.726, 10.09], [-8.632, 0.726, 10.09], [-8.632, 3.63, 10.09], [-11.47, -2.178, 10.01], [-3.875, 0.726, 10.01], [-11.47, 0.726, 10.01], [-3.875, -2.178, 10.01], [-7.807, -0.726, 10.495], [-7.807, -3.63, 10.495], [-7.807, 2.178, 10.495], [-7.807, 5.082, 10.495], [-11.238, -2.19, 11.735], [-3.635, 0.719, 11.74], [-11.232, 0.719, 11.736], [-3.634, -2.184, 11.737], [-7.59, -0.732, 12.222], [-7.589, -3.615, 12.201], [-7.596, 2.147, 12.203], [-7.583, 5.075, 12.174], [-10.409, -0.74, 12.21], [-10.402, -3.63, 12.203], [-10.404, 2.167, 12.208], [-2.802, -0.735, 12.196], [-5.204, 3.601, 12.469], [-5.188, 0.712, 12.497], [-12.796, 0.731, 12.463], [-5.188, -2.174, 12.486], [-13.626, -0.738, 12.886], [-6.048, 2.151, 12.943], [-6.035, -3.619, 12.927], [-6.031, -0.734, 12.967], [-8.996, -0.746, 13.241], [-8.989, -3.616, 13.222], [-8.992, 2.146, 13.23], [-1.377, -0.738, 13.195], [-9.017, -2.179, 14.216], [-1.401, 0.726, 14.112], [-9.054, 0.688, 14.199], [-8.97, 3.614, 14.133], [-13.92, -0.739, 14.559], [-6.36, 2.124, 14.65], [-6.298, -3.59, 14.638], [-6.247, -0.741, 14.694], [-6.33, 3.631, 15.529], [-6.407, 0.705, 15.671], [-6.317, -5.098, 15.502], [-6.302, -2.186, 15.669], [-9.153, -2.207, 15.972], [-1.612, 0.699, 15.82], [-9.23, 0.71, 15.94], [-9.183, 3.636, 15.852], [-10.047, -0.781, 16.481], [-10.04, -3.675, 16.255], [-10.057, 2.204, 16.201], [-2.525, -0.739, 16.087], [-4.772, 3.601, 16.215], [-4.942, 0.692, 16.643], [-12.378, 0.708, 16.248], [-4.808, -2.213, 16.655], [-7.613, -2.15, 16.749], [-7.665, -5.165, 16.564], [-7.744, 0.756, 16.73], [-7.638, 3.744, 16.668], [-11.746, -0.754, 16.935], [-4.043, 2.2, 16.91], [-11.574, 2.06, 16.97], [-3.946, -0.706, 17.033], [-12.635, -0.909, 19.088], [-15.239, -0.555, 18.234], [-16.943, -2.529, 19.1], [-11.023, 1.201, 19.085], [-16.43, 1.843, 19.104], [-18.104, -0.103, 19.081], [-19.821, -2.202, 18.97], [-13.813, 1.5, 19.118], [-19.148, 2.412, 19.163], [-20.768, 0.363, 19.022], [-14.933, 3.978, 18.852], [-14.334, -2.916, 19.068], [-23.374, 0.721, 18.839], [-17.539, 4.532, 19.01], [-11.189, -0.375, 21.267], [-13.925, 0.035, 21.286], [-15.537, -2.015, 21.272], [-17.129, -4.118, 21.228], [-15.002, 2.528, 21.236], [-16.606, 0.443, 21.292], [-18.253, -1.636, 21.246], [-12.298, 2.119, 21.251], [-17.674, 2.958, 21.255], [-19.333, 0.857, 21.276], [-20.983, -1.198, 21.2], [-20.442, 3.372, 21.275], [-22.041, 1.29, 21.203], [-16.069, 5.035, 21.17], [-9.735, 0.154, 23.438], [-12.447, 0.569, 23.438], [-14.075, -1.505, 23.438], [-15.702, -3.58, 23.438], [-13.532, 3.058, 23.438], [-15.16, 0.984, 23.438], [-16.788, -1.091, 23.438], [-18.415, -3.165, 23.438], [-16.245, 3.473, 23.438], [-17.872, 1.399, 23.438], [-19.5, -0.676, 23.438], [-18.958, 3.888, 23.438], [-20.585, 1.813, 23.438], [-22.212, -0.261, 23.438], [-12.628, -0.952, 25.652], [-15.341, -0.538, 25.652], [-16.968, -2.612, 25.652], [-11.001, 1.122, 25.652], [-16.426, 1.952, 25.652], [-18.053, -0.123, 25.652], [-19.681, -2.197, 25.652], [-13.713, 1.537, 25.652], [-19.138, 2.366, 25.652], [-20.766, 0.292, 25.652], [-14.798, 4.026, 25.652], [-14.256, -3.027, 25.652], [-23.478, 0.707, 25.652], [-17.511, 4.441, 25.652]]}, "notes_on_the_results": {"warnings": ["The ceramic's top, from which the height is taken, is at its highest Si, and 0.34 Å above the bare face's. Of the atoms in its outer 1 Å, 6 of 12 Si have risen by 0.12 to 0.87 Å, 5 of 12 N have risen by 0.12 to 0.33 Å, 2 of 12 Si have sunk by 0.19 to 0.21 Å and 2 of 12 N have sunk by 0.44 to 0.47 Å. The rest have kept their heights within 0.1 Å."]}, "run_times": ["search of a film's placings with PET-MAD (168 atoms): 123 s on 16 vCPUs (Intel Xeon).", "r²SCAN+rVV10 relaxation of a slab, 5 runs (56 to 168 atoms): 38 to 2,451 s each on 16 vCPUs (Intel Xeon).", "r²SCAN+rVV10 levels of a slab (168 atoms): 185 s on 16 vCPUs (Intel Xeon)."]}